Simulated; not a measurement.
{"formula": "FeIrZn", "space_group": "Imm2", "property": "Bader charges", "method": {"name": "r²SCAN, with Bader's analysis of the density", "program": "our DFT code", "known_error": "In our tests on over 100 crystals, our DFT code's and VASP's mean charges of an element differed by 0.01 e in the median, and by about 0.3 e at most, in perchlorates, where our DFT code's match a calculation with all the electrons."}, "notes": ["A Bader charge is not an oxidation state: in a salt it's usually smaller, and in an alloy it also counts how the atoms share the space.", "Our own script averages the atoms' charges, and gives any maximum of the density on a bond between two like atoms of a non-metal or metalloid to those atoms.", "Electrons between the atoms, as in an electride, count as an atom's unless the density has a maximum there.", "The values leave out spin–orbit coupling.", "The remaining notes are on the crystal's structure and ground state.", "r²SCAN puts the magnetic metals Cr, Fe and Co too low in energy beside many of their compounds, so one that has been made can seem unstable, most of all where that element is among its competing phases.", "r²SCAN can give a metal moments that are too large, or that the real one lacks, and can choose the wrong order."], "structure": {"cell": {"a": 2.821, "b": 3.619, "c": 7.91}, "sites": [["Fe", "2a", 0, 0, 0], ["Ir", "2a", 0, 0, 0.3377], ["Zn", "2a", 0, 0, 0.6714]], "relaxed_in": "r²SCAN", "starting_structure": "a calculated one from the Alexandria database"}, "values": {"mean_charges_e": {"Fe": 0.63, "Ir": -0.97, "Zn": 0.34}, "mean_basin_volumes_Å3": {"Fe": 10.6, "Ir": 18.7, "Zn": 11.1}}, "ground_state": {"method": "r²SCAN", "program": "our DFT code", "energy_above_hull_meV_per_atom": 94, "magnetic_order": "ferromagnetic"}, "run_times": {"this_property": ["Our DFT code, r²SCAN single point with Bader charges (3 atoms, 6,400 k-points, spin-polarised): 72 s on 16 vCPUs (Intel Xeon)."]}}